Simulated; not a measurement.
{"step": "Co(CH2CHCH2)(CO)3* → Co(CH2CHCH)(CO)3* + H*", "covered_by": "CH2CHCH2*, 4 in the cell, or 2.6 a nm²", "face": "CoSi(100)", "about": "Part of a network of reactions for the thermal atomic layer deposition of CoSi on itself. The slab was cut from the crystal at rev-vdW-DF2's lattice (a = 4.419 Å), and is 7.5 Å thick, with its lowest 50% of atoms held and Co and Si outermost. In rev-vdW-DF2 it had the lowest surface energy, by only 1 to 3%, of 29 endings of 6 low-index faces that aren't polar, each in its smallest cell, at chemical potentials midway between those of the film's equilibria with its two neighbouring solids. In rev-vdW-DF2's tests of this slab with Cl, CO and an adatom, a finer k-mesh than the energies' moved an energy of adsorption by up to 0.008 eV (0.5%), a wider cell (where the site was the same) by 0.005 eV (0.3%), and more held layers by 0.01 eV (0.7%), where the percentages are of those energies' mean size. The clean slab has no moment in rev-vdW-DF2, but r²SCAN+rVV10 has a magnetic state that is 20 meV an atom lower, which isn't used.", "method": "Plane-wave PAW DFT in our DFT code. rev-vdW-DF2 made the structures and vibrations, from starts that learned potentials proposed, and r²SCAN+rVV10, optB88-vdW and RPBE are single points on those structures. optB88-vdW is close kin to rev-vdW-DF2, so their agreement shows little. RPBE has no dispersion, so it binds large fragments too weakly, to the slab and to each other. A star marks what is adsorbed. Energies are electronic, with no zero-point energy unless they say so. PET-MAD ran with D3 dispersion. The slab is Co64Si64, with its lowest 64 atoms held, in a cell of 1.56 nm² by 25 Å, with a dipole correction. Its k-mesh is 2×2 shifted for structures and 2×2 shifted for energies, which are extrapolated from a Gaussian smearing of 0.2 eV. Each energy had a search for lower electronic states. rev-vdW-DF2's also tested for a magnet, and the other methods have spin only where it found one. In a bond or a structure the slab's atoms are marked (s) and the layer's (l), and z is from the slab's highest atom under the layer alone. Atoms count as bonded within 1.22 times the sum of their covalent radii plus 0.1 Å, and hollows of different stacking aren't told apart. Wavenumbers are with the slab held still, so by the reduced mass the stretch of a bond to one of its atoms is too low, by up to about half where that atom is much the lighter. The layer is held still too, so the stretch of a heavy atom's bond to one of its light atoms can be several times too low. The layer's copies are spectators, and whatever the equation names is added to them. Every structure has that same count, which stay whole on the slab but are arranged anew, and its energy is taken against the layer alone, as its own search arranged it, which needn't be the lowest way. What is added can squeeze the spectators into the rest of a small cell, which can cost more than on a wide face at this coverage. Only a metal atom that is added, bare or in a complex, may bond to spectators, and not if one of its ligands is their like. Any other bond to one counts as another species, and so as another step. Whether such a layer would form, or last at a process's temperature, isn't tested here. Each reactant and product is at its lowest found, in a cell of its own with the whole layer. But Co(CH2CHCH2)(CO)3* was sought by landing the free molecule, so a lower form may lie behind a barrier. A path may pass through such a form, and the values still count from the given one.", "the_layer_alone_in_rev-vdW-DF2": {"copies_by_their_bonds": {"C to 1 Co (×2); C to 1 Si": 4}}, "search": "The learned potential PET-MAD began 18 scans and 40 guesses with the bonds half made, tried tops in 112 further arrangements of the spectators, and refined the lowest. A further search put DFT's top on the clean face among the spectators. DFT tried only the lowest few paths, and a lower one may exist. Moves between sites, of the spectators too, are taken to be faster than the step.", "known_errors": ["Against 15 barriers of small molecules on Ru, Rh, Ir and NiAl, derived from measurements (three are those of functionals that match molecular beams, one of them RPBE), the mean absolute error was 0.41 eV (46% of the mean size) in rev-vdW-DF2, 0.50 (55%) in r²SCAN+rVV10, 0.35 (39%) in optB88-vdW and 0.16 (18%) in RPBE. On average rev-vdW-DF2 put the 7 from the gas 0.56 eV (77%) too low, the 5 splittings on the surface 0.29 eV (31%) too low and the 3 recombinations 0.28 eV (22%) too high. In rev-vdW-DF2, 29 differences between them of over 0.2 eV (0.87 on average) were 58% off, and 86% had the right sign. So rev-vdW-DF2 missed our pass mark (0.2 eV and 25%, with differences under 50% off and 85% right in sign). RPBE met it. Trends between faces are barely tested. No measured case had a halogen, a precursor or a large ligand, or was on Mo or a silicide.", "In all 26 whole reactions that were checked against tabulated enthalpies (of metal halides, carbonyls and RuO₄), all four methods put the way from the gaseous precursor to the film too far uphill, by a mean 1.6 to 1.9 eV a molecule (47% to 57% of the mean size). Their spread doesn't show this error, and how it's shared among the steps is unknown.", "That check is of clean faces. Among spectators only two values were checked, water's binding among O on Ru and CO's barrier to burning among O on Rh (with 0.44 of a layer, against the measured 0.5), and the mean absolute error was 0.18 eV (20% of the mean size) in rev-vdW-DF2, 0.33 (37%) in r²SCAN+rVV10, 0.18 (21%) in optB88-vdW and 0.27 (30%) in RPBE. These are too few for a pass.", "A lower arrangement may exist. A fragment that is no step's reactant has seldom had such a start.", "Of 161 random states and tops on covered faces, a search twice as long from another seed found one lower by over 0.1 eV for 29 (18%), by 1.12 eV at most, and only a higher one for 25. It found one for 1 of the 2 that had none.", "In 14 random cases with no spin in the narrower cells, VASP's r²SCAN+rVV10 gave the saddles' heights over their two ends within 0.008 eV of this program's on average (1.0% of their mean size), and 0.04 eV at worst."], "outcome": "The top is a saddle that was converged on DFT's forces, with a negative curvature along its mode. DFT relaxations from its two sides gave the structures before and after it. Those could stop at 0.05 eV/Å, so either may be a shelf and no true minimum.", "top_above_the_reactants_eV": {"covered": {"rev-vdW-DF2": 0.67, "r²SCAN+rVV10": 0.73, "optB88-vdW": 0.66, "RPBE": 0.26, "range": "0.47 eV, 81% of their mean size (0.07 eV without RPBE)"}, "clean": {"rev-vdW-DF2": 0.55, "r²SCAN+rVV10": 0.59, "optB88-vdW": 0.54, "RPBE": 0.28}}, "top_above_the_free_molecule_eV": {"covered": {"rev-vdW-DF2": -0.88, "r²SCAN+rVV10": -1.2, "optB88-vdW": -0.87, "RPBE": 1.53, "range": "2.73 eV, 244% of their mean size (0.33 eV without RPBE)", "signs": "differ, but only by RPBE's"}, "clean": {"rev-vdW-DF2": -1.46, "r²SCAN+rVV10": -1.76, "optB88-vdW": -1.4, "RPBE": 0.11}}, "rise_of_the_top_from_the_clean_face_eV": {"rev-vdW-DF2": 0.57, "r²SCAN+rVV10": 0.56, "optB88-vdW": 0.53, "RPBE": 1.42, "range": "0.89 eV, 116% of their mean size (0.04 eV without RPBE)", "signs": "agree"}, "rates": {"about": "By transition-state theory, at kT/h over the highest in free energy of the top and the two sides, with no tunnelling, diffusion or count of equivalent paths. Where two fragments meet, a constant is per site, and is to be multiplied by both coverages. The adsorbate's atoms vibrate harmonically on a rigid slab, with imaginary modes and those under 50 cm⁻¹ raised to that, which understates the entropy of what is loosely bound. They leave out the layer's own vibrations and the entropy of its arrangements. The products apart have no energy here, so no rise to them is counted.", "°C": [200, 300, 400], "forward": {"rev-vdW-DF2_zero_point_change_to_the_top_eV": -0.13, "rev-vdW-DF2_prefactor_over_the_top_at_300_°C_per_s": "9.6e+13", "log10_rate_constant_per_s": {"rev-vdW-DF2": [8.2, 9.3, 10.1], "r²SCAN+rVV10": [7.5, 8.7, 9.6], "optB88-vdW": [8.2, 9.3, 10.1], "RPBE": [12.5, 12.9, 13.1], "range": [5.0, 4.2, 3.5], "range_without_RPBE": [0.7, 0.6, 0.5]}}, "from_the_gas": {"about": "Of an ideal gas that is trapped at every collision, and then either leaves or takes this step, on 15 sites a nm². It assumes a free way to where the path begins, which may be a ready hole in the layer, so the real chance may be orders of magnitude lower.", "collisions_per_site_and_s_at_10_Pa": [6000.0, 5400.0, 5000.0], "log10_chance_per_collision_if_the_way_in_is_free": {"rev-vdW-DF2": [0.0, 0.0, -0.1], "r²SCAN+rVV10": [0.0, 0.0, 0.0], "optB88-vdW": [0.0, 0.0, -0.1], "RPBE": [-22.1, -19.3, -17.3], "range": [22.1, 19.3, 17.3], "range_without_RPBE": [0.0, 0.0, 0.1]}}}, "in_rev-vdW-DF2": {"apart": {"Co(CH2CHCH2)(CO)3*": "Co to 1 Co and 1 Si; C to 1 Co (×2); C to 1 Co and 1 Si; O to 1 Si"}, "along_the_path": {"before": {"eV_against_the_top_on_the_structures_mesh": -0.28, "parting_C2–H4_Å": 1.11, "bonded": "Co to 1 Co and 1 Si; C to 1 Co (×2)"}, "top": {"eV_against_the_top_on_the_structures_mesh": 0.0, "parting_C2–H4_Å": 1.47, "bonded": "Co to 1 Co and 1 Si; C to 1 Co and 1 Si; H to 1 Co; C to 1 Co"}, "after": {"eV_against_the_top_on_the_structures_mesh": -0.33, "parting_C2–H4_Å": 2.48, "bonded": "Co to 1 Co and 1 Si; C to 1 Co and 1 Si; H to 1 Co; C to 1 Co"}}, "at_the_top": {"bonds_to_the_slab_Å": {"Co1–Si(s)": [2.54], "Co1–Co(s)": [2.68], "C2–Co(s)": [2.0], "C2–Si(s)": [2.21], "H4–Co(s)": [1.52], "C10–Co(s)": [1.78]}, "own_bonds_Å": {"Co1–C5": 2.02, "C2–C5": 1.44, "Co1–C7": 2.08, "C5–C7": 1.41, "Co1–C10": 2.15, "C10–O11": 1.18, "Co1–C12": 1.76, "C12–O13": 1.16, "Co1–C14": 1.75, "C14–O15": 1.15}, "bader_charge_e": -0.75, "bader_charges_e": {"Co1": 0.57, "C2": -0.41, "C5": -0.08, "C7": -0.14, "C10": 0.74, "O11": -1.15, "C12": 0.88, "O13": -1.15, "C14": 0.97, "O15": -1.11}, "work_function_eV": {"the_layer_alone": 4.15, "with_it": 4.27}, "wavenumbers_cm-1": "528i 53 61 75 92 98 105 120 134 170 205 233 263 346 381 395 400 429 449 460 471 506 518 537 558 602 616 793 882 924 967 977 1096 1197 1261 1375 1466 1802 1892 1923 2009 2992 3017 3038 3111", "to_the_nearest_spectators_Å": ["H3–H(l) 1.98", "C10–H(l) 2.46", "C7–H(l) 2.65"], "structure_Å": "Co1 0.00 0.00 2.28; C2 -1.72 1.67 1.65; H3 -2.69 1.23 1.91; H4 -2.02 3.08 1.37; C5 -0.87 1.75 2.81; H6 -1.34 1.66 3.79; C7 0.52 1.98 2.68; H8 1.13 2.14 3.56; H9 0.90 2.39 1.74; C10 2.03 -0.03 1.59; O11 2.92 0.17 2.35; C12 -0.95 -1.49 2.27; O13 -1.50 -2.50 2.45; C14 0.59 -0.45 3.87; O15 0.95 -0.74 4.92; Si(s) -0.83 0.57 -0.05; Co(s) 1.34 -0.33 -0.02; Co(s) -1.83 2.67 -0.08; H(l) -4.67 1.27 1.90; H(l) 2.26 -2.25 2.61; H(l) -0.01 4.48 1.96"}}, "notes": ["In RPBE the reactant lies above the free molecule at this structure, so barriers and rates from that state mean little there."], "doubts": ["The barrier to getting through the layer from the gas has no estimate here, and may be what limits this step.", "Some of these results are doubtful; see the notes after them."], "notes_on_the_results": {"doubts": ["Co(CH2CHCH2)(CO)3* on the clean face has a moment, but r²SCAN+rVV10 would make the whole slab a magnet. So that method ran without spin, and its energy includes rev-vdW-DF2's change with spin, of -0.00 eV.", "In rev-vdW-DF2 2 of 6 starts of Co(CH2CHCH2)(CO)3* on the clean face didn't stay as they were. The lowest of those became Co(CH2CHCH2)(CO)2* + CO*, 0.00 eV below the given state, which may be short-lived.", "The clean face's top has a moment, but r²SCAN+rVV10 would make the whole slab a magnet. So that method ran without spin, and its energy includes rev-vdW-DF2's change with spin, of -0.00 eV."]}, "run_times": ["a search for a fragment's layers with the learned potential PET-MAD (208 atoms): 5,453 s on 16 vCPUs (AMD EPYC).", "anneals by molecular dynamics, and relaxations with a learned potential, and not DFT (160 atoms): 118 s on one shared H100.", "relaxations with a learned potential, and not DFT (160 atoms): 1 s on one shared H100.", "rev-vdW-DF2 relaxation of a slab in our DFT code, 4 runs (160 atoms): 138 to 327 s each on 16 vCPUs (AMD EPYC, Intel Xeon).", "rev-vdW-DF2 single point on a slab in our DFT code, with a search for lower electronic states, 3 runs (160 to 175 atoms): 90 to 7,600 s each on 16 vCPUs (AMD EPYC, Intel Xeon).", "a search for a fragment's poses with the learned potential PET-MAD (143 atoms): 3,067 s on 16 vCPUs (AMD EPYC).", "a search for a step's saddles with the learned potential PET-MAD, 3 runs (143 to 175 atoms): 1,073 to 2,982 s each on 16 vCPUs (AMD EPYC, Intel Xeon).", "a search for a fragment's poses among spectators with the learned potential PET-MAD (175 atoms): 1,804 s on 16 vCPUs (Intel Xeon).", "rev-vdW-DF2 search for a saddle and its ends in our DFT code, with the learned potential PET-MAD choosing the steps, 3 runs (175 atoms): 959 to 2,206 s each on 16 vCPUs (AMD EPYC, Intel Xeon).", "r²SCAN+rVV10 single point on a slab in our DFT code, with a search for lower electronic states, 2 runs (160 to 175 atoms): 211 to 270 s each on 16 vCPUs (AMD EPYC).", "optB88-vdW single point on a slab in our DFT code, with a search for lower electronic states, 2 runs (160 to 175 atoms): 97 to 173 s each on 16 vCPUs (Intel Xeon).", "RPBE single point on a slab in our DFT code, with a search for lower electronic states, 2 runs (160 to 175 atoms): 43 to 71 s each on 16 vCPUs (AMD EPYC, Intel Xeon).", "rev-vdW-DF2 force constants of an adsorbate by finite differences in our DFT code, 3 runs (175 atoms): 826 to 1,456 s each on 16 vCPUs (AMD EPYC)."]}